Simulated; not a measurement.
{"formula": "Ca3PI3", "space_group": "I4_132", "property": "band gap under pressure", "method": {"name": "r²SCAN+rVV10, from cells of slightly less and more volume with the shape and atoms relaxed, at 0 K", "program": "dft", "known_error": "In our tests of r²SCAN on nine mostly stiff crystals without moments, the gap's dE/d ln V was on average 1.0 eV from the measured one and its dE/dP 7 meV per GPa, though a soft crystal's error per GPa can be many times that."}, "notes": ["The slopes leave out spin–orbit coupling, which can change them.", "The remaining notes are on the crystal's structure and ground state.", "The gap in r²SCAN+rVV10 is typically 20 to 30% too narrow, by our tests."], "values": {"gap_slope_with_pressure_meV_per_GPa": -73.8, "gap_slope_with_log_volume_eV": 2.04, "least_direct_gap_slope_with_log_volume_eV": 2.04, "hydrostatic_bulk_modulus_GPa": 27.6}, "structure": {"cell": {"a": 12.262}, "sites": [["Ca", "24g", 0.125, 0.1083, 0.3583], ["P", "8a", 0.125, 0.125, 0.125], ["I", "24h", 0.125, 0.3803, 0.8697]], "relaxed_in": "r²SCAN+rVV10", "starting_structure": "a measured one from the Crystallography Open Database"}, "ground_state": {"method": "r²SCAN+rVV10", "program": "dft", "energy_above_hull_meV_per_atom": 0, "band_gap_eV": 2.38, "band_gap_with_spin_orbit_eV": 2.32, "magnetic_order": "none"}, "notes_on_the_results": {"notes": ["With 2% less and more volume (steps of 0.02 in ln V), and the shape and atoms relaxed, the pressure changes by +0.58 and −0.52 GPa, which is a bulk modulus of 27.6 GPa.", "The r²SCAN+rVV10 gap changes by −40 meV when squeezed and by +41 meV when stretched, so dE/d ln V is 2.04 eV and dE/dP is −73.8 meV per GPa.", "The gap stays direct, so the least direct gap has nearly the same slope."]}, "run_times": {"this_property": ["r²SCAN+rVV10 relaxation in a fixed cell, 3 runs (28 atoms, 4×4×4 k-mesh): from 28 s (4 steps) to 70 s (3 steps) on 16 vCPUs, summing to 2.7 min.", "r²SCAN+rVV10 single point with band energies, 3 runs (28 atoms, 3×3×3 k-mesh, bands at 16 k-points): 14 to 16 s each on 16 vCPUs (AMD EPYC), summing to 45 s.", "Together these used 55 vCPU-minutes."]}}